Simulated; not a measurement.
{"formula": "Ca8Zn4Ge5Si3O28", "space_group": "P1", "property": "band gap", "method": {"name": "HSE06, without phonons or spin–orbit coupling, but for the values that name the coupling", "program": "dft", "known_error": "In our tests on crystals other than halides to which it gave 4 to 6 eV, HSE06 missed 14 measured band gaps by 0.4 eV on average, nearly always too narrow, and 28 edges of absorption by as much, either way."}, "notes": ["Coordinates of k are in the reciprocal axes of the conventional cell."], "values": {"band_gap_eV": 5.32, "gap_type": "indirect", "valence_top_at": "zone-boundary point k = (0, 0.5, 0.5)", "conduction_bottom_at": "Γ", "least_direct_gap_eV": 5.39, "least_direct_gap_at": "Γ", "band_gap_with_spin_orbit_eV": 5.32}, "structure": {"cell": {"a": 7.921, "b": 9.027, "c": 9.399, "alpha": 66.4, "beta": 89.84, "gamma": 89.97}, "sites": [["Ca", "1a", 0, 0, 0], ["Ca", "1a", 0.0653, 0.5051, 0.4974], ["Ca", "1a", 0.2044, 0.2515, 0.2708], ["Ca", "1a", 0.3651, 0.6603, 0.6778], ["Ca", "1a", 0.5008, 0.412, 0.4417], ["Ca", "1a", 0.563, 0.9114, 0.9435], ["Ca", "1a", 0.7046, 0.1603, 0.1765], ["Ca", "1a", 0.8627, 0.7597, 0.7625], ["Zn", "1a", 0.1929, 0.6291, 0.0848], ["Zn", "1a", 0.3778, 0.2851, 0.8585], ["Zn", "1a", 0.691, 0.7867, 0.3605], ["Zn", "1a", 0.8748, 0.1296, 0.583], ["Ge", "1a", 0.0515, 0.4291, 0.8937], ["Ge", "1a", 0.2372, 0.0844, 0.6784], ["Ge", "1a", 0.3288, 0.8311, 0.2661], ["Ge", "1a", 0.7358, 0.3308, 0.7631], ["Ge", "1a", 0.8269, 0.585, 0.1777], ["Si", "1a", 0.0114, 0.9291, 0.3894], ["Si", "1a", 0.5119, 0.4848, 0.0534], ["Si", "1a", 0.5533, 0.9861, 0.5533], ["O", "1a", 0.006, 0.7608, 0.5389], ["O", "1a", 0.0242, 0.498, 0.2444], ["O", "1a", 0.0396, -0.0012, 0.7461], ["O", "1a", 0.0522, 0.2486, 0.0543], ["O", "1a", 0.1089, 0.6139, 0.8999], ["O", "1a", 0.186, 0.4244, 0.7469], ["O", "1a", 0.2071, 0.9703, 0.3172], ["O", "1a", 0.2221, 0.8268, 0.1057], ["O", "1a", 0.2365, 0.2686, 0.5171], ["O", "1a", 0.3308, 0.6459, 0.4257], ["O", "1a", 0.3419, 0.0867, 0.8407], ["O", "1a", 0.359, 0.9439, 0.6286], ["O", "1a", 0.3852, 0.4878, 0.1904], ["O", "1a", 0.4619, 0.3184, 0.0346], ["O", "1a", 0.5076, 0.6532, 0.9041], ["O", "1a", 0.5258, 0.9175, 0.1968], ["O", "1a", 0.5389, 0.4144, 0.6922], ["O", "1a", 0.5571, 0.1529, 0.402], ["O", "1a", 0.6045, 0.8185, 0.5371], ["O", "1a", 0.6785, 0.9923, 0.6893], ["O", "1a", 0.7057, 0.4432, 0.1295], ["O", "1a", 0.7221, 0.5887, 0.3398], ["O", "1a", 0.7362, 0.1464, 0.9244], ["O", "1a", 0.8272, 0.7696, 0.017], ["O", "1a", 0.8439, 0.478, 0.8127], ["O", "1a", 0.8481, 0.3272, 0.6046], ["O", "1a", 0.8862, 0.9247, 0.2529], ["O", "1a", 0.9611, 0.0956, 0.408]], "relaxed_in": "r²SCAN", "starting_structure": "a calculated one from the Materials Project"}, "ground_state": {"method": "r²SCAN", "program": "dft", "energy_above_hull_meV_per_atom": 3, "band_gap_eV": 4.1, "magnetic_order": "none"}, "notes_on_the_results": {"notes": ["Spin–orbit coupling doesn't change the gap in r²SCAN on this structure, and so is taken not to change HSE06's."]}, "run_times": {"this_property": ["HSE06 single point with band energies (48 atoms, 8 k-points, bands at 4 k-points): 64 s on 16 vCPUs (AMD EPYC).", "r²SCAN+SOC single point with band energies (48 atoms, 3×3×3 k-mesh, with a search for the band edges over many further k-points): 6.3 min on 16 vCPUs (AMD EPYC).", "Together these used 2.0 vCPU-hours.", "Of these, the runs added for a study of the band edges with spin–orbit coupling (methods run: r²SCAN+SOC) used 1.7 vCPU-hours.", "A calculation may also rest on runs that weren't added for it."]}}